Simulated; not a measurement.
{"formula": "Ag3AsS4", "space_group": "Pmn2_1", "property": "infrared spectrum", "method": {"name": "r²SCAN, from the harmonic vibrations at Γ and the Born charges", "program": "dft", "known_error": "In our tests of r²SCAN on 200 measured infrared and Raman lines of 41 crystals, half of the frequencies were within 1.6% and nine in ten within 7%, soft ones worst, but no intensity was compared with a measurement."}, "notes": ["By symmetry, the optical modes are 10A2, seen in Raman spectra alone; and 13A1 + 9B1 + 13B2, seen in both Raman and infrared spectra.", "The lines are at their harmonic, transverse frequencies. Stability away from Γ wasn't calculated. Only some are described one by one, mostly the strongest. Intensities are areas, averaged over directions and for a mole of the formula as it's written. A relative one has the largest as 100. Brackets give the direction of the field that is absorbed. Only the main shares of the kinetic energy are given. A line with no motion named may still stretch bonds.", "The remaining notes are on the crystal's structure and ground state.", "r²SCAN puts Cu's and Ag's filled d levels too high, so such a compound's gap is typically 0.6 to 1.1 eV too narrow, and can close."], "caution": "Some of these results are doubtful; see the notes after them.", "structure": {"cell": {"a": 7.818, "b": 6.987, "c": 6.613}, "sites": [["Ag", "2a", 0, 0.1499, 0], ["Ag", "4b", 0.2326, 0.3091, 0.4593], ["As", "2a", 0, 0.8141, 0.4786], ["S", "2a", 0, 0.1026, 0.6098], ["S", "2a", 0, 0.8133, 0.1478], ["S", "4b", 0.2293, 0.6589, 0.5833]], "relaxed_in": "r²SCAN", "starting_structure": "a measured one from the Crystallography Open Database"}, "values": {"infrared_active_lines": 35, "strongest_line_cm-1": 358, "its_intensity_km_per_mol": 409, "total_intensity_km_per_mol": 1494, "highest_polar_longitudinal_frequency_cm-1": 393, "lines": [{"frequency_cm-1": 25, "symmetry": "A1 (∥ c)", "relative_intensity": 0, "raman_active": true, "kinetic_energy": "Ag 88%"}, {"frequency_cm-1": 108, "symmetry": "B1 (∥ a)", "relative_intensity": 13, "raman_active": true, "kinetic_energy": "Ag 48%, S 27%, As 26%"}, {"frequency_cm-1": 115, "symmetry": "B2 (∥ b)", "relative_intensity": 12, "raman_active": true, "kinetic_energy": "Ag 37%, As 33%, S 31%"}, {"frequency_cm-1": 222, "symmetry": "B1 (∥ a)", "relative_intensity": 12, "raman_active": true, "kinetic_energy": "S 86%", "motion": "bends AsS₄ groups"}, {"frequency_cm-1": 233, "symmetry": "B2 (∥ b)", "relative_intensity": 12, "raman_active": true, "kinetic_energy": "S 86%", "motion": "bends AsS₄ groups"}, {"frequency_cm-1": 254, "symmetry": "A1 (∥ c)", "relative_intensity": 12, "raman_active": true, "kinetic_energy": "S 87%", "motion": "bends AsS₄ groups"}, {"frequency_cm-1": 358, "symmetry": "B1 (∥ a)", "relative_intensity": 100, "raman_active": true, "kinetic_energy": "S 66%, As 34%", "motion": "stretches As–S antisymmetrically"}, {"frequency_cm-1": 373, "symmetry": "A1 (∥ c)", "relative_intensity": 83, "raman_active": true, "kinetic_energy": "S 68%, As 32%", "motion": "stretches As–S antisymmetrically"}, {"frequency_cm-1": 375, "symmetry": "B2 (∥ b)", "relative_intensity": 60, "raman_active": true, "kinetic_energy": "S 66%, As 34%", "motion": "stretches As–S antisymmetrically"}, {"frequency_cm-1": 384, "symmetry": "B2 (∥ b)", "relative_intensity": 13, "raman_active": true, "kinetic_energy": "S 63%, As 37%", "motion": "stretches As–S antisymmetrically"}], "all_absorbing_lines_cm-1": [25, 28, 42, 50, 56, 59, 59, 63, 67, 78, 108, 115, 119, 140, 142, 189, 195, 205, 215, 222, 225, 230, 233, 236, 254, 255, 259, 346, 349, 358, 370, 373, 375, 384], "their_relative_intensities": [0, 0, 0, 0, 0, 1, 0, 1, 0, 2, 13, 12, 9, 0, 1, 1, 1, 2, 3, 12, 7, 0, 12, 9, 12, 1, 3, 0, 0, 100, 7, 83, 60, 13]}, "ground_state": {"method": "r²SCAN", "program": "dft", "energy_above_hull_meV_per_atom": 0, "magnetic_order": "none"}, "notes_on_the_results": {"notes": ["The second strongest line, at 373 cm⁻¹, is 83% as strong as the strongest, so a small error could make them change places.", "The Born charges, as means over directions and each element's atoms, are 1.08 for Ag, 2.86 for As and −1.53 for S."]}, "run_times": {"this_property": ["r²SCAN DFPT Γ-point phonons, permittivity and Born charges with their ground state (16 atoms, 72 k-points, 1,200-point k-mesh for the field's response in a reduced basis): 36 min on 16 vCPUs (Intel Xeon)."]}}